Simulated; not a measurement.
{"formula": "BaSr3Ti4O12", "space_group": "I4mm", "property": "band gap's change with temperature", "method": {"name": "the non-adiabatic theory of Allen, Heine and Cardona, with r²SCAN's electrons and harmonic phonons from displaced atoms in a supercell", "program": "VASP 6.6.1, with our DFT code for the Born charges and the electronic permittivity; UPET 0.3.1 for the learned potentials; phonopy 4.13.0 to test the phonons; and our own scripts for the force constants, the longest polar waves and Fröhlich's estimate", "known_error": "In our tests on tetrahedral group IV, III–V and II–VI semiconductors, 12 slopes near 300 K were typically 12% off measurement, mostly too gentle, and 15 zero-point shifts 40% off (most against the values in Miglio et al., arXiv:2011.12765), mostly too large in size, but other crystals may err far more: in LiH the method missed nearly all of the gap's measured fall from 0 to 300 K."}, "notes": ["Each shift, and each change of the cell, is from the static crystal, whose atoms are at rest. A band edge's shift is positive upward in energy. The edges' wave vectors are the ground state's, and a real or warm crystal may order its valleys otherwise. Excitons, spin–orbit coupling and the phonons' anharmonicity are left out.", "The phonons were calculated in one supercell, of 80 atoms and with one wave vector for its electrons, and interpolated to a mesh of 12×12×12, with a correction for longer polar waves.", "A broadening of the levels by 20 meV leaves the polar phonons' part of the slope unsure by about 20%, and usually too steep.", "The interpolation has the atoms' dipoles but not their quadrupoles, which overstates the piezoelectric coupling to sound, and can steepen the gap's fall by a few hundredths of a meV/K.", "Fröhlich's binding, αħω, is what the field of the polar phonons alone would give a carrier at its band edge, and is only for comparison. Its mass is the square of the mean of √m over directions and over the edge's bands, a polar phonon's energy from the edge.", "The remaining notes are on the crystal's structure and ground state.", "The gap in r²SCAN is typically 20 to 30% too narrow, by our tests."], "caution": "Some of these results are doubtful; see the notes after them.", "values": {"slope_at_300_K_meV_per_K": null, "zero_point_shift_meV": null, "shift_at_300_K_meV": null, "change_from_0_to_300_K_meV": null, "band_gap_at_300_K_in_r²SCAN_eV": null, "by_vibrations_at_a_fixed_lattice": {"slope_at_300_K_meV_per_K": 0.23, "zero_point_shift_meV": -347, "shift_at_300_K_meV": -274}, "valence_edge_at_a_fixed_lattice": {"slope_at_300_K_meV_per_K": 0.06, "zero_point_shift_meV": 224, "shift_at_300_K_meV": 219}, "conduction_edge_at_a_fixed_lattice": {"slope_at_300_K_meV_per_K": 0.29, "zero_point_shift_meV": -124, "shift_at_300_K_meV": -55}, "frohlich_coupling": {"hole": 3.1, "electron": 2.1}, "frohlich_binding_meV": {"hole": 253, "electron": 171}, "frohlich_mass_m_e": {"hole": 1.8, "electron": 0.81}, "mean_electronic_permittivity": 5.5, "mean_static_permittivity": null, "mean_polar_phonon_meV": 83, "mean_phonon_meV": 40, "rms_displacement_along_one_axis_pm": {"O": {"0 K": 5.9, "300 K": 8.8}, "Ti": {"0 K": 3.9, "300 K": 6.6}, "Sr": {"0 K": 4.2, "300 K": 8.9}, "Ba": {"0 K": 3.2, "300 K": 6.7}}}, "structure": {"cell": {"a": 7.844, "c": 7.927}, "sites": [["Ba", "2a", 0, 0, 0.0004], ["Sr", "2a", 0, 0, 0.4955], ["Sr", "4b", 0, 0.5, 0.4962], ["Ti", "8c", 0.2497, 0.2497, 0.744], ["O", "8c", 0.2472, 0.2472, 0.5089], ["O", "8d", 0.2512, 0, 0.2589], ["O", "8d", 0.2527, 0, 0.7565]], "relaxed_in": "r²SCAN", "starting_structure": "an ordered model of a disordered alloy, made by putting other elements into a structure from the Materials Project or the Crystallography Open Database and relaxing it with the learned potential PET-OMat"}, "ground_state": {"method": "r²SCAN", "program": "our DFT code", "energy_above_hull_meV_per_atom": 5, "band_gap_eV": 2.26, "magnetic_order": "none"}, "notes_on_the_results": {"notes": ["Relaxed again for the vibrations, in the same cell, the atoms move by up to 0.01 Å.", "The thermal expansion is left out, since in the learned potential PET-OMAD, which relaxes the structure in place of DFT, some modes change so steeply with strain that the approximation fails by 300 K, as it does near a soft mode or in a very anharmonic crystal.", "Taken at face value it gives a mean linear coefficient of 11.3 × 10⁻⁶/K.", "Without the expansion there are no totals, and the values at a fixed lattice aren't those of a real crystal.", "Halving that mesh moves the shifts at 0 and 300 K by 10 and 10 meV, and the slope by 0.03 meV/K.", "In VASP's runs for the vibrations, the gap between the wave vectors of the ground state's edges is 2.27 eV before any shift.", "The gap's slope is positive here, in all or at a fixed lattice, and we haven't shown that this method gets any gap's widening right. Such a slope can hang on soft vibrations, which depend on the functional.", "The static permittivity comes out at about 290, but a soft vibration makes it too large to be sure of, so it isn't among the values."]}, "run_times": {"this_property": ["Our DFT code, r²SCAN single point (20 atoms, 4×4×4 k-mesh): 23 s on 4 vCPUs (Intel Xeon).", "Our DFT code, r²SCAN DFPT permittivity and Born charges with their ground state (20 atoms, 4×4×4 k-mesh, further k-points of its own for the field's response): 15 s on 16 vCPUs (AMD EPYC).", "The learned potential PET-OMAD, relaxation, and quasi-harmonic phonons in supercells (20-atom unit cell): 3.7 min on 4 vCPUs (AMD EPYC)."]}}